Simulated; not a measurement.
{"formula": "Mg2NiGa", "space_group": "P6_3/mmc", "property": "optical response and colour of a metal", "method": {"name": "r²SCAN", "program": "dft", "known_error": "In our tests on 21 metals, its reflectance near 633 nm missed the measured one by 4 percentage points in the median, but by 19 to 28 in copper, TiN and AuAl₂, and in an earlier test by 38 in VN."}, "notes": ["The spectrum is that of independent particles, without local fields or spin–orbit coupling. The free electrons' damping isn't calculated, but taken as 0.1 eV. The transitions between bands are smeared by 0.1 eV, and their lifetimes, which would smooth peaks and dips, are left out.", "A reflectance is a flat surface's at normal incidence, and the colour is that of its mirror reflection in daylight. They and ε are means over polarisations. The film is free-standing and has that mean ε, and the sunlight is AM1.5G. The sphere is far smaller than the wavelength, and a value for a range is a mean over photon energy. The dip is the lowest clear local minimum from 390 to 750 nm, and its place is only rough.", "The lowest plasmon is taken as the first energy at which ε₁ rises through zero with an ε₂ under 2, or under 5 if that zero is sharp. The strongest peak of energy loss can lie far higher. Over 8 eV ε₁ often grazes zero, so the plasmon can be many eV wide, and another zero could have counted. Its energy hasn't been tested against measurement."], "values": {"unscreened_plasma_energy_of_free_electrons_eV": 5.34, "least_unscreened_plasma_energy_over_polarisations_eV": 2.54, "polarisation_of_plasmon_and_onset": "across c", "lowest_plasmon_eV": 13.83, "interband_onset_eV": null, "reflectance_percent": {"450 nm": 48, "550 nm": 58, "633 nm": 65, "650 nm": 65}, "permittivity_at_633_nm": {"ε1": -3.9, "ε2": 22}, "dip_in_reflectance": {"wavelength_nm": 480, "reflectance_percent": 46}, "interband_ε2": {"0.5 eV": 26, "0.75 eV": 31, "1 eV": 15, "1.25 eV": 14, "1.5 eV": 25, "2 eV": 21, "3 eV": 21, "5 eV": 5.8}, "plasmonic_quality_−ε1/ε2_at_633_nm": 0.17, "colour_CIELAB": {"L*": 81, "a*": 4, "b*": 9, "C*": 10}, "sunlight_absorbed_by_an_opaque_piece_percent": 38, "daylight_through_a_10_nm_film_percent": 24, "width_of_hyperbolic_range_eV": 0.49, "absorption_of_a_small_sphere_in_water_um2_per_um3": {"400 to 700 nm": 15, "700 to 1350 nm": 4.0}, "mean_interband_ε2_from_800_to_2500_nm": 22}, "structure": {"cell": {"a": 4.203, "c": 8.63}, "sites": [["Mg", "4f", "1/3", "2/3", 0.5859], ["Ni", "2c", "1/3", "2/3", 0.25], ["Ga", "2b", 0, 0, 0.25]], "relaxed_in": "r²SCAN", "starting_structure": "a calculated one from the Alexandria database"}, "ground_state": {"method": "r²SCAN", "program": "dft", "energy_above_hull_meV_per_atom": 30, "magnetic_order": "none"}, "notes_on_the_results": {"notes": ["The free electrons' plasma energy is 5.34 eV (6.3 across c and 2.5 along c). The plasmon is given for light polarised across c, where the crystal conducts best. That polarisation's ε₁ first rises through zero at 2.51 eV, but with an ε₂ of 10 that is too damped to count as a plasmon. The lowest zero that is sharp, or has little loss, is the plasmon at 13.83 eV.", "Up to 8 eV, the mean ε₂ of the transitions between bands has local peaks of 42 at 0.6 eV, 30 at 1.6 eV and 21 at 3.0 eV. For light polarised across c, the ε₂ of the transitions between bands is already over 1 at 0.3 eV, the lowest energy that is looked at, so no onset is given. A clear window, in which it stays under 1 just above the plasmon, is looked for only where the plasmon lies under 5 eV.", "At 633 nm, by axis, ε is −11 + 15i across c and 11 + 37i along c. Depending on the polarisation, it reflects 68% across c and 60% along c, a contrast of 8 points.", "Between 0.5 and 5 eV, a small sphere of it in water absorbs with its most prominent peak at 2.44 eV, where its cross-section for each volume is 21 μm² per μm³ and ε is −1.7 + 10i for the polarisation that absorbs most. By 5 eV that cross-section has risen further, to 88. The sphere's plasmon needs ε₁ near −3.5 and a small ε₂.", "From 0.68 eV to 1.17 eV the crystal is hyperbolic: ε₁ is negative for one polarisation and positive for another, and in both larger in size than ε₂. The loss matters least at 0.88 eV, where ε is −49 + 31i across c and 17 + 5.7i along c. Its lower end is set by the negative ε₁, and just beyond it ε is −69 + 70i across c. Its upper end is set by the negative ε₁, and just beyond it ε is −18 + 19i across c."]}, "run_times": {"this_property": ["r²SCAN single point with independent-particle optics (8 atoms, 500 k-points, 50 empty bands, k·p interpolation between the k-points): 15 min on 4 vCPUs (AMD EPYC)."]}}